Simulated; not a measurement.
{"formula": "AgMg2NpO6", "space_group": "R3", "property": "electric field gradients and quadrupole couplings", "method": {"name": "r²SCAN", "program": "dft", "known_error": "In our tests on 74 crystals, 83 quadrupole couplings of various elements lay typically 10% from the measured ones, and within 25% four times in five, though small ones can be far off."}, "notes": ["The gradients are for atoms at rest. Vzz is the tensor's principal value of largest size. A coupling is the size of eQVzz/h, for the isotope's tabulated quadrupole moment Q (Stone, IAEA, INDC(NDS)-0833, 2021). A site's number counts its element's sites in the structure's order.", "Spin–orbit coupling is left out, which can move the gradients at and beside Np. In our tests it moved some heavy elements' by next to nothing, and Bi's in Bi₂Se₃ by over half.", "The remaining notes are on the crystal's structure and ground state.", "Where empty 5f levels set the gap, that in r²SCAN can be far narrower than a hybrid functional's, and we haven't tested it against measurement.", "With spin–orbit coupling a gap in r²SCAN is usually too narrow, so it needn't be nearer the real one than the gap without."], "values": {"sites": {"Ag": {"Vzz_1e21_V_per_m2": 3.64, "asymmetry": 0.0}, "Mg1": {"Vzz_1e21_V_per_m2": 0.27, "asymmetry": 0.0, "Vzz_axis": "along c", "isotope": "25Mg", "quadrupole_coupling_size_MHz": 1.29, "highest_NQR_line_MHz": 0.388}, "Mg2": {"Vzz_1e21_V_per_m2": 0.53, "asymmetry": 0.0, "Vzz_axis": "along c", "isotope": "25Mg", "quadrupole_coupling_size_MHz": 2.53, "highest_NQR_line_MHz": 0.759}, "Np": {"Vzz_1e21_V_per_m2": null}, "O1": {"Vzz_1e21_V_per_m2": 3.04, "asymmetry": 0.36, "isotope": "17O", "quadrupole_coupling_size_MHz": 1.88, "highest_NQR_line_MHz": 0.552}, "O2": {"Vzz_1e21_V_per_m2": 2.83, "asymmetry": 0.28, "isotope": "17O", "quadrupole_coupling_size_MHz": 1.75, "highest_NQR_line_MHz": 0.517}}}, "structure": {"cell": {"a": 5.402, "c": 14.611}, "sites": [["Ag", "3a", 0, 0, 0], ["Mg", "3a", 0, 0, 0.2087], ["Mg", "3a", 0, 0, 0.7267], ["Np", "3a", 0, 0, 0.5223], ["O", "9b", 0.0049, 0.3406, 0.7898], ["O", "9b", 0.0764, 0.7155, 0.2781]], "relaxed_in": "r²SCAN", "starting_structure": "a calculated one from the Alexandria database"}, "ground_state": {"method": "r²SCAN", "program": "dft", "energy_above_hull_meV_per_atom": 93, "magnetic_order": "none"}, "notes_on_the_results": {"notes": ["In 10²¹ V/m², Vzz comes out as +14.2 (asymmetry 0.00) at Np. That isn't given as a value, since the f shell may be partly filled, and this calculation can't be relied on for which of its orbitals are filled."]}, "run_times": {"this_property": ["r²SCAN single point with electric field gradients (10 atoms, 7×7×7 k-mesh): 30 s on 4 vCPUs (Intel Xeon)."]}}